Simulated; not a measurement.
{"formula": "Cu2GaBSe4", "space_group": "I-4", "property": "surface energy and band edges", "of": {"face": "(1 0 1)", "terminations": ["Se, with Ga at 0.44 Å beneath it as cut", "Cu, with Se at 0.80 Å and Cu at 1.20 Å beneath it as cut"]}, "method": {"name": "r²SCAN on a slab, with HSE06 for the band edges that are marked so", "program": "dft", "known_error": "In our tests on ten faces, ionisation energies were on average 0.4 eV off in HSE06 and 0.8 in r²SCAN, and up to 1.1 and 1.7 too low (MgO), and seven faces' affinities 0.3 and 0.4 eV off on average, and up to 0.9 and 1.2; the surface energy is untested."}, "notes": ["The cut breaks 9.4 Cu–Se (2.38 to 2.43 Å) and 3.1 Ga–Se (2.42 Å) bonds per nm², for the two new faces together.", "The slab's two sides differ, so its energy and stress are their means, and any pair of numbers is in the order of the terminations.", "The slab is bare and stoichiometric. A learned potential (PET-OMat) chose its cut and starting positions, from which r²SCAN relaxed it, with its middle held. A reconstruction may have been missed.", "The remaining notes are on the crystal's structure and ground state.", "r²SCAN puts Cu's and Ag's filled d levels too high, so such a compound's gap is typically 0.6 to 1.1 eV too narrow, and can close."], "caution": "Some of these results are doubtful; see the notes after them.", "values": {"mean_surface_energy_J_per_m2": 0.5, "ionisation_energy_eV": [5.05, 4.86], "electron_affinity_eV": [3.76, 3.57], "ionisation_energy_hse06_eV": [5.57, 5.37], "electron_affinity_hse06_eV": [3.46, 3.26], "mean_tensile_surface_stress_averaged_over_directions_N_per_m": -0.3, "outer_atoms_move_out_from_slab_middle_A": [{"Se": -0.02}, {"Cu": -0.83}]}, "structure": {"cell": {"a": 5.434, "c": 10.452}, "sites": [["Cu", "2a", 0, 0, 0], ["Cu", "2c", 0, 0.5, 0.25], ["Ga", "2b", 0, 0, 0.5], ["B", "2d", 0, 0.5, 0.75], ["Se", "8g", 0.2204, 0.2728, 0.8635]], "relaxed_in": "r²SCAN", "starting_structure": "a calculated one, made by putting other elements into a structure from the Materials Project or the Crystallography Open Database and relaxing it with the learned potential PET-OMat", "slab": {"atoms": 40, "thickness_A": 24.1, "surface_cell": {"a": 5.43, "b": 6.49, "gamma": 114.8}}}, "ground_state": {"method": "r²SCAN", "program": "dft", "energy_above_hull_meV_per_atom": 36, "magnetic_order": "none"}, "notes_on_the_results": {"notes": ["Relaxing forms new Cu–Cu bonds of 2.64 Å.", "It moves Cu atoms by up to 1.1 Å, so the values are of a face that has rearranged, and may no longer end as it was cut.", "Another cut of this face gives 0.39 J/m², as the mean of its two sides."]}, "run_times": {"this_property": ["The learned potential PET-OMat, first guess at the structure, which DFT may not use (8 atoms): 11 s on 4 vCPUs (AMD EPYC).", "The learned potential PET-OMat, screening and relaxations of candidate slabs, 3 runs (at most 128 atoms): from 50 s (1 face) to 7.9 min (14 faces) on 16 vCPUs, summing to 10 min.", "r²SCAN single point, 14 runs: from 15 s (24 atoms, 16 k-points, cell with vacuum) to 3.8 min (72 atoms, 40 k-points, cell with vacuum) on 16 vCPUs (AMD EPYC), summing to 12 min.", "r²SCAN single point, 4 runs: from 17 s (8 atoms, 104 k-points) to 25 s (24 atoms, 6 k-points, cell with vacuum) on 4 vCPUs (AMD EPYC), summing to 83 s.", "r²SCAN single point, 4 runs: from 8 s (8 atoms, 112 k-points) to 82 s (24 atoms, 16 k-points, cell with vacuum) on 4 vCPUs, summing to 2.1 min.", "r²SCAN relaxation in a fixed cell (24 atoms, 9 k-points, cell with vacuum, 5 steps): 47 s on 4 vCPUs (AMD EPYC 9R45).", "r²SCAN relaxation in a fixed cell, 7 runs (cell with vacuum): from 22 s (24 atoms, 9 k-points, 5 steps) to 2.0 min (72 atoms, 10 k-points, 6 steps) on 16 vCPUs (AMD EPYC), summing to 5.1 min.", "r²SCAN single point with band energies, 4 runs (cell with vacuum): from 64 s (40 atoms, 16 k-points, bands at 29 k-points) to 3.3 min (72 atoms, 12 k-points, bands at 22 k-points) on 16 vCPUs (AMD EPYC), summing to 6.6 min.", "r²SCAN single point with band energies, 2 runs (8 atoms, bands at 1 k-point): 8 s (4×4×4 k-mesh) and 15 s (5×5×5 k-mesh) on 4 vCPUs (AMD EPYC).", "HSE06 single point with band energies (8 atoms, 5×5×5 k-mesh, bands at 2 k-points): 25 s on 16 vCPUs (AMD EPYC).", "HSE06 single point, 4 runs (cell with vacuum): from 33 s (24 atoms, 4 k-points) to 3.5 min (48 atoms, 6 k-points) on 16 vCPUs (AMD EPYC), summing to 5.6 min.", "Together these used 11 vCPU-hours.", "These runs were for 4 cuts of its faces together."]}}